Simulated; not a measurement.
{"material": "amorphous SiO₂/largely crystalline HfO₂ with an oxide layer of 75% Sc and 25% P", "family": "dipole layers between amorphous silica and largely crystalline hafnia", "design": {"dopant": "P", "codopant": "Sc", "share": 75}, "added_cations_1e14_per_cm2": {"P": 1.81, "Sc": 5.44}, "method": "Learned potentials made this structure. NEP89 quenched the two films, and PET-MAD relaxed them, and then, with every mass set to 25 u, melted the middle of the stack at 5000 K, held it at 3200 K for 4.5 ps, cooled it to 1400 K in 9 ps and then to 100 K, and relaxed it. r²SCAN at 500 eV (PAW, Γ point, dipole correction) then relaxed it for up to 12 steps, towards 0.12 eV/Å. Atoms tagged 0 stayed where the potentials put them, and those tagged 2 moved as one body. The undoped stacks' and crystalline oxides' values were calculated beforehand in the DFT code, with the same PAW files. A threshold shift is the vacuum step of a blank, which is the same stack with a layer of HfO₂, less this stack's. In trials with P alone, no chain of bonds joined the silica to the hafnia in 3 of 16 cells. The shift of such a cell is that of two separate faces with the oxide between them, and not of a bonded gate stack.", "check_against_measurements": "This method missed its check: for six elements, differences between mean shifts were 0.32 V off, where 0.25 was allowed and predicting no change gives 0.44. That supports a large change's direction, and not its size. The other quantities are unchecked. No measured shift was compared for P. Measured with Sc alone, in other stacks: −0.05 V for a whole film of its oxide, with fixed charge taken out (Adachi et al., ECS Transactions 11(4), 157, 2007).", "limits": "There is no silicon channel, gate metal or fixed charge, and the layer was put at the interface by hand. The potentials have no explicit long-range electrostatics. PET-MAD's energies favour large dipoles more than r²SCAN's do, so it probably exaggerates differences between layers. The slab's free faces can set its gap. The melt's height is fixed by an assumed volume for each oxide, which the added thickness mostly repeats.", "note": "This is one small glass. Its step scatters from glass to glass by 0.6 to 1.2 V, depending on the layer, so only the mean of many is a prediction. A state's shares are as the DFT code divides it among the atoms, and another division would give other shares.", "zero_of_the_shifts": "The blank only adds HfO₂ to HfO₂, which should shift nothing, yet its vacuum step lies 0.26 ± 0.05 V from that of the stack with no layer, for an unknown cause. So the zero of these shifts is unsure by about that much, and those from the blank were mostly more negative than the measured ones. This layer's mean shift is negative from the blank and positive from the stack with no layer, so the calculation doesn't show which way it moves a threshold.", "threshold_shift_of_all_cells_V": {"mean": -0.219, "standard_error": 0.077, "cells": 128, "mean_from_the_stack_with_no_layer": 0.046}, "r2SCAN": {"vacuum_step_hafnia_less_silica_eV": -0.634, "slab_gap_eV": 3.663, "highest_filled_state_shares": {"Si": 0.0, "O": 0.94, "Hf": 0.06, "Sc": 0.0, "P": 0.0}, "lowest_empty_state_shares": {"Si": 0.02, "O": 0.31, "Hf": 0.17, "Sc": 0.5, "P": 0.0}, "threshold_shift_V": -1.218, "largest_force_left_eV_per_angstrom": 0.078, "dopants": {"P": {"effective_coordination_number": 3.96, "oxygen_bond_angstrom": 1.54, "share_of_its_oxygens_on_Si": 0.12, "share_of_its_oxygens_on_Hf": 0.25}, "Sc": {"effective_coordination_number": 4.78, "oxygen_bond_angstrom": 2.064, "share_of_its_oxygens_on_Si": 0.27, "share_of_its_oxygens_on_Hf": 0.5}}, "Si_O_Si_bridges": 43, "oxygens_on_one_Si": 10, "O_O_bonds": 0}, "structure_from_the_learned_potentials": {"cell_angstrom": [10.5, 10.5, 29.0], "elements": "Si Si Si O O O O O Si O O O O O O O O O Si O Si O O O Si O O O O O Si O Si O O Si Si O Si Si Si O O O Si O O O Si O O Si O Si Si O O O O O O O O Si O O O Si Si O Si Si Hf O O Hf Hf O Hf O O O O O O Hf O Hf O Hf Hf O O Hf Hf O O O O Hf O O Hf O O O O Hf Hf Hf O Hf O O O O O Hf O O O O O Hf O Hf Hf O Hf O O O Hf O Hf O O O O O Hf O O O O Sc O O O Sc O O P O Sc Sc O O Sc O P O O O Sc O", "tags": "1010001100100101101101001010101101011000111101100110110100011001010110001221222122211212222212121222111211211122111121211121212211112222212111211111111111111111111111", "positions_angstrom": [[4.087, 8.491, 12.199], [5.356, 6.507, 5.802], [5.412, 1.788, 9.154], [4.18, 5.397, 5.641], [1.628, 4.806, 5.569], [1.114, 8.47, 7.736], [4.651, 2.696, 10.266], [5.056, 4.467, 12.175], [8.049, 5.33, 6.014], [6.78, 2.412, 8.467], [3.47, 8.426, 13.672], [6.089, 2.103, 5.95], [2.906, 4.525, 7.865], [7.174, 1.754, 13.523], [0.042, 10.028, 5.937], [7.905, 2.881, 11.315], [4.281, 6.936, 11.781], [6.75, 5.894, 5.209], [3.237, 5.544, 9.072], [8.87, 7.39, 12.374], [1.043, 8.726, 6.144], [5.713, 8.344, 9.642], [2.514, 9.02, 5.585], [9.442, 9.755, 8.27], [0.664, 1.817, 9.357], [4.476, 9.098, 7.488], [5.516, 9.239, 12.083], [7.927, 3.803, 6.522], [1.504, 0.796, 10.307], [8.487, 1.21, 6.719], [9.172, 3.563, 10.509], [1.519, 3.158, 9.457], [0.017, 8.71, 8.894], [0.002, 4.085, 11.387], [3.513, 2.834, 5.928], [4.189, 3.127, 11.777], [7.996, 1.396, 12.139], [0.571, 7.324, 5.483], [4.574, 1.642, 6.301], [4.758, 7.742, 8.322], [8.377, 8.47, 17.29], [9.517, 1.405, 12.72], [5.61, 0.388, 9.875], [9.71, 7.666, 16.822], [0.358, 5.767, 5.922], [9.672, 2.166, 9.841], [0.646, 8.922, 10.341], [5.62, 6.753, 7.385], [9.351, 6.058, 8.448], [2.071, 5.502, 10.206], [8.925, 4.805, 9.469], [4.083, 9.208, 5.907], [4.732, 5.384, 9.766], [1.511, 4.088, 10.777], [9.804, 0.37, 7.141], [9.632, 7.393, 9.245], [4.896, 7.964, 5.183], [0.142, 5.61, 7.543], [4.504, 1.344, 7.906], [7.568, 10.495, 11.327], [4.35, 0.993, 15.526], [0.369, 1.413, 7.846], [4.37, 0.25, 5.484], [5.266, 5.78, 11.258], [9.456, 5.36, 5.187], [2.594, 3.513, 11.823], [3.315, 7.041, 8.488], [1.624, 9.918, 11.131], [6.197, 9.668, 10.679], [8.207, 6.273, 7.334], [3.06, 4.377, 6.242], [7.349, 2.369, 6.931], [6.661, 3.484, 17.63], [9.784, 5.138, 23.761], [6.287, 7.945, 23.816], [2.956, 7.073, 15.004], [1.037, 9.096, 23.385], [9.786, 10.388, 23.762], [8.034, 3.845, 23.39], [2.786, 1.172, 20.167], [1.036, 7.626, 21.995], [1.034, 5.102, 21.803], [2.784, 5.138, 23.756], [9.771, 0.764, 20.118], [6.964, 3.766, 15.301], [2.786, 1.262, 22.286], [0.924, 8.83, 18.574], [8.038, 9.095, 23.39], [6.282, 2.695, 23.817], [6.285, 1.259, 22.292], [1.035, 3.846, 23.385], [8.033, 2.374, 22.003], [6.247, 0.613, 19.858], [2.786, 6.512, 22.287], [4.447, 4.887, 19.819], [4.544, 10.351, 21.804], [6.924, 5.429, 17.545], [2.786, 7.948, 23.812], [4.541, 5.102, 21.805], [4.536, 3.846, 23.387], [0.631, 0.799, 17.875], [2.811, 9.144, 20.06], [2.722, 7.708, 18.611], [8.036, 7.625, 22.001], [0.02, 3.863, 18.338], [10.089, 9.635, 14.809], [8.035, 5.099, 21.807], [3.281, 4.366, 16.992], [0.255, 5.993, 16.215], [1.19, 10.476, 19.707], [4.538, 7.626, 21.999], [9.783, 1.26, 22.29], [2.72, 6.312, 20.18], [9.988, 6.292, 20.173], [0.832, 7.074, 14.507], [4.949, 3.348, 16.621], [8.035, 10.35, 21.807], [10.013, 2.305, 17.337], [6.285, 5.136, 23.764], [5.732, 3.491, 19.308], [2.486, 2.491, 16.497], [3.399, 0.421, 17.729], [1.034, 10.351, 21.803], [8.081, 0.136, 19.287], [9.789, 7.948, 23.813], [6.112, 7.189, 18.428], [4.539, 9.096, 23.387], [1.033, 2.375, 21.996], [0.883, 5.144, 19.655], [8.432, 4.979, 12.975], [4.581, 6.023, 15.478], [9.429, 4.709, 15.718], [6.287, 6.51, 22.291], [4.536, 2.376, 21.997], [9.785, 6.511, 22.288], [6.286, 10.386, 23.766], [2.787, 10.388, 23.755], [6.907, 6.778, 13.796], [2.784, 2.698, 23.811], [2.873, 3.983, 18.92], [4.313, 10.422, 19.599], [6.014, 6.326, 20.149], [9.786, 2.698, 23.814], [4.288, 6.069, 18.091], [2.458, 8.136, 16.554], [0.331, 0.789, 14.081], [1.413, 6.13, 17.942], [8.826, 10.038, 17.329], [4.42, 2.114, 12.969], [8.654, 3.417, 14.299], [8.104, 2.006, 18.019], [4.732, 8.644, 18.565], [3.07, 1.053, 16.355], [1.029, 9.918, 12.632], [5.518, 2.296, 14.55], [0.582, 9.501, 16.703], [2.075, 5.199, 15.598], [9.952, 2.138, 15.352], [10.359, 8.355, 13.362], [3.109, 9.295, 11.169], [7.809, 6.329, 12.652], [7.755, 8.527, 18.871], [1.93, 0.279, 15.607], [6.864, 6.192, 11.372], [6.541, 5.889, 15.531], [7.089, 7.794, 16.559]]}, "structure_after_r2SCAN": {"cell_angstrom": [10.5, 10.5, 29.0], "elements": "Si Si Si O O O O O Si O O O O O O O O O Si O Si O O O Si O O O O O Si O Si O O Si Si O Si Si Si O O O Si O O O Si O O Si O Si Si O O O O O O O O Si O O O Si Si O Si Si Hf O O Hf Hf O Hf O O O O O O Hf O Hf O Hf Hf O O Hf Hf O O O O Hf O O Hf O O O O Hf Hf Hf O Hf O O O O O Hf O O O O O Hf O Hf Hf O Hf O O O Hf O Hf O O O O O Hf O O O O Sc O O O Sc O O P O Sc Sc O O Sc O P O O O Sc O", "tags": "1010001100100101101101001010101101011000111101100110110100011001010110001221222122211212222212121222111211211122111121211121212211112222212111211111111111111111111111", "positions_angstrom": [[4.027, 8.43, 12.206], [5.356, 6.507, 5.802], [5.41, 1.782, 9.16], [4.18, 5.397, 5.641], [1.628, 4.806, 5.569], [1.114, 8.47, 7.736], [4.594, 2.689, 10.226], [4.984, 4.425, 12.156], [8.049, 5.33, 6.014], [6.78, 2.412, 8.467], [3.386, 8.205, 13.655], [6.089, 2.103, 5.95], [2.906, 4.525, 7.865], [6.952, 1.501, 13.299], [0.042, 10.028, 5.937], [7.794, 2.742, 11.167], [4.202, 6.912, 11.655], [6.75, 5.894, 5.209], [3.173, 5.552, 9.063], [8.675, 7.247, 12.295], [1.043, 8.726, 6.144], [5.713, 8.343, 9.607], [2.514, 9.02, 5.585], [9.442, 9.755, 8.27], [0.661, 1.831, 9.351], [4.476, 9.098, 7.488], [5.464, 9.18, 12.068], [7.927, 3.803, 6.522], [1.524, 0.81, 10.271], [8.487, 1.21, 6.719], [9.104, 3.542, 10.515], [1.487, 3.188, 9.424], [0.017, 8.71, 8.894], [-0.051, 4.074, 11.37], [3.513, 2.834, 5.928], [4.102, 3.109, 11.725], [7.916, 1.28, 12.005], [0.571, 7.324, 5.483], [4.574, 1.642, 6.301], [4.758, 7.742, 8.322], [7.692, 8.15, 16.984], [9.374, 1.486, 12.732], [5.611, 0.407, 9.938], [9.044, 7.487, 16.345], [0.358, 5.767, 5.922], [9.675, 2.154, 9.855], [0.611, 8.943, 10.361], [5.62, 6.753, 7.385], [9.351, 6.058, 8.448], [1.967, 5.547, 10.157], [8.91, 4.793, 9.453], [4.083, 9.208, 5.907], [4.648, 5.303, 9.726], [1.437, 4.122, 10.738], [9.804, 0.37, 7.141], [9.638, 7.391, 9.244], [4.896, 7.964, 5.183], [0.142, 5.61, 7.543], [4.504, 1.344, 7.906], [7.623, 10.315, 11.23], [4.074, 0.418, 15.187], [0.369, 1.413, 7.846], [4.37, 0.25, 5.484], [5.172, 5.715, 11.203], [9.456, 5.36, 5.187], [2.538, 3.59, 11.777], [3.315, 7.041, 8.488], [1.58, 9.969, 11.158], [6.165, 9.609, 10.662], [8.207, 6.273, 7.334], [3.06, 4.377, 6.242], [7.349, 2.369, 6.931], [6.038, 3.082, 17.512], [8.856, 4.528, 23.449], [5.36, 7.335, 23.504], [2.589, 6.754, 14.745], [0.11, 8.486, 23.073], [8.858, 9.778, 23.45], [7.107, 3.235, 23.078], [1.852, 0.562, 19.85], [0.108, 7.016, 21.683], [0.107, 4.491, 21.491], [1.857, 4.528, 23.444], [8.934, 0.241, 19.716], [6.576, 3.395, 15.117], [1.858, 0.652, 21.974], [0.182, 8.215, 18.213], [7.11, 8.485, 23.077], [5.355, 2.085, 23.505], [5.357, 0.649, 21.98], [0.108, 3.236, 23.072], [7.106, 1.764, 21.691], [5.333, 0.144, 19.72], [1.859, 5.902, 21.974], [3.592, 4.38, 19.462], [3.617, 9.741, 21.492], [6.282, 5.044, 17.335], [1.859, 7.338, 23.5], [3.614, 4.492, 21.493], [3.609, 3.236, 23.075], [0.122, 0.172, 17.546], [1.998, 8.561, 19.762], [1.963, 7.106, 18.371], [7.109, 7.015, 21.688], [-0.894, 3.044, 18.352], [9.7, 9.594, 14.584], [7.107, 4.488, 21.494], [2.792, 3.892, 16.452], [-0.263, 5.859, 15.787], [0.331, 9.797, 19.423], [3.611, 7.016, 21.686], [8.856, 0.65, 21.977], [1.825, 5.656, 19.857], [9.023, 5.711, 19.841], [0.519, 7.094, 14.2], [4.496, 2.838, 16.316], [7.108, 9.739, 21.495], [9.152, 1.469, 17.362], [5.358, 4.526, 23.452], [4.979, 3.055, 19.086], [2.126, 2.017, 15.716], [3.023, 0.23, 17.424], [0.107, 9.741, 21.49], [7.145, -0.39, 19.127], [8.861, 7.337, 23.5], [5.4, 6.74, 18.166], [3.612, 8.486, 23.075], [0.106, 1.765, 21.683], [-0.082, 4.597, 19.326], [8.278, 4.76, 12.673], [4.118, 5.533, 15.194], [8.833, 4.7, 15.344], [5.36, 5.899, 21.978], [3.609, 1.766, 21.685], [8.858, 5.9, 21.976], [5.359, 9.776, 23.453], [1.86, 9.778, 23.443], [6.712, 6.455, 13.653], [1.856, 2.088, 23.498], [2.232, 3.456, 18.278], [3.476, 9.923, 19.296], [5.131, 5.823, 19.852], [8.859, 2.087, 23.502], [3.543, 5.618, 17.756], [1.933, 7.634, 16.361], [0.114, 0.779, 14.163], [0.475, 5.629, 17.636], [7.976, 9.751, 17.127], [4.216, 2.012, 12.854], [8.314, 3.162, 14.151], [7.171, 1.456, 17.937], [3.988, 8.167, 18.337], [2.77, 0.598, 15.953], [0.881, 10.033, 12.603], [5.3, 1.843, 14.42], [0.212, 9.0, 16.332], [1.537, 4.95, 15.221], [9.401, 1.912, 15.441], [10.098, 8.421, 13.075], [3.042, 9.308, 11.244], [7.658, 6.133, 12.506], [7.078, 8.058, 18.599], [1.649, -0.296, 15.347], [6.754, 6.119, 11.195], [6.143, 5.464, 15.299], [6.404, 7.415, 16.308]]}, "run_times": ["melt and quench of 2 cells with the learned potential PET-MAD, 64 runs (166 atoms): 2,189 to 5,757 s each on 4 vCPUs (AMD EPYC, Intel Xeon).", "r²SCAN relaxation, 128 runs (166 atoms): 149 to 872 s each on 16 vCPUs (AMD EPYC, Intel Xeon).", "HSE06 single point, 4 runs (166 atoms): 520 to 951 s each on 16 vCPUs (AMD EPYC, Intel Xeon)."]}